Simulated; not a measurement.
{"formula": "Na3PdRh3S8", "space_group": "R-3m", "property": "refractive index and optical absorption", "method": {"name": "r²SCAN by independent particles, moved to HSE06's gap, without excitons, local fields, phonons or spin–orbit coupling", "program": "dft"}, "notes": ["The onsets share the error of HSE06's gap. In our tests on 13 compounds of Ru, Rh or Os without moments, to which it gave under 2.3 eV, HSE06's gap was always wider than the measured one, by 0.35 eV on average.", "Coordinates of k are in the reciprocal axes of the conventional cell."], "caution": "Some of these results are doubtful; see the notes after them.", "structure": {"cell": {"a": 7.152, "c": 19.127}, "sites": [["Na", "9d", 0.5, 0, 0.5], ["Pd", "3a", 0, 0, 0], ["Rh", "9e", 0.5, 0, 0], ["S", "6c", 0, 0, 0.2698], ["S", "18h", 0.1655, 0.8345, 0.6032]], "relaxed_in": "r²SCAN", "starting_structure": "a calculated one from the Alexandria database"}, "values": {"refractive_index_at_long_wavelengths": 3.13, "electronic_permittivity": 9.79, "refractive_index_at_589_nm": 3.73, "refractive_index_at_589_nm_by_polarisation": {"across c": 4.12, "along c": 2.8}, "birefringence_at_long_wavelengths": 0.671, "birefringence_at_589_nm": 1.32, "abbe_number": null, "onset_of_direct_absorption_at_1_per_μm_eV": 1.5, "onset_above_band_gap_eV": 0.04, "onset_of_direct_absorption_at_10_per_μm_eV": 1.84, "direct_absorption_at_589_nm_per_μm": 11, "efficiency_of_an_ideal_solar_cell_0.5_μm_thick_by_direct_absorption_percent": 30.7}, "ground_state": {"method": "r²SCAN", "program": "dft", "energy_above_hull_meV_per_atom": 11, "magnetic_order": "none"}, "notes_on_the_results": {"notes": ["The shift to HSE06's gap, of 0.77 eV, is probably set by d or f levels. It would then be false for the other transitions, and this spectrum far from the real one.", "Every transition is moved up by 0.77 eV, which makes the least direct gap 1.48 eV, as in HSE06. The band gap in HSE06 is 1.46 eV, and without phonons nothing is absorbed between the two.", "The transition across r²SCAN's least direct gap, at the zone-boundary point k = (0, 0.5, 1), is weak: its Kane energy 2|p|²/m is 0.22 eV, as a mean over polarisations (0.06 across c and 0.53 along c). The first transition at that point whose mean Kane energy is 1 eV or more lies 1.05 eV higher.", "Some polarisation reaches 1 per μm at 1.48 eV, and at 1.58 eV all of them do, a spread of 0.09 eV. By axis, it is first reached at 1.58 eV across c and 1.48 eV along c.", "Up to 8 eV, the mean ε₂, smoothed by 0.1 eV, has peaks of 14 at 3.7 eV and 5.1 at 6.9 eV.", "Light of 589 nm lies above the direct gap, so the index there is the real part of a complex one, which we haven't tested and which can change fast with the wavelength. The mean index rises by 0.4749 from 656 to 486 nm, for an Abbe number of 5.8, which doesn't count, since the crystal absorbs at or near those wavelengths.", "Sunlight (AM1.5G) offers 30.5 mA/cm² above the band gap of 1.46 eV, of which a film 500 nm thick on a mirror, with no reflection at its front, absorbs 28.7. With only the radiative loss of a perfect absorber with that gap, a film's efficiency would be 30.7%. That is as uncertain as the absorption near the edge.", "The shift exceeds the gap that it corrects, so the strength of the absorption near the edge is uncertain.", "The remaining notes are on the crystal's structure and ground state.", "At its size, the gap in r²SCAN is typically 20 to 40% too narrow, by our tests, and can be under half the real one."], "on_the_method": {"known_error": "In our test on pyrite, in which so large a shift was set by d levels, this method put the edge of absorption over 1 eV too high."}}, "run_times": {"this_property": ["HSE06 single point with band energies (15 atoms, 4×4×4 k-mesh, bands at 1 k-point): 35 s on 16 vCPUs (Intel Xeon).", "r²SCAN single point with independent-particle optics (15 atoms, 5×5×5 k-mesh, 148 bands, k·p interpolation between the k-points): 2.0 min on 4 vCPUs (Intel Xeon).", "r²SCAN single point with independent-particle optics (15 atoms, 5×5×5 k-mesh, 1 k-point for the optics, 41 empty bands): 25 s on 4 vCPUs (Intel Xeon).", "Together these used 19 vCPU-minutes."]}}